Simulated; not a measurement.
{"material": "amorphous SiO₂/largely crystalline HfO₂ with an oxide layer of 50% Be and 50% P, at 3.6×10¹⁴ cations/cm²", "family": "thinner and thicker dipole layers between amorphous silica and largely crystalline hafnia", "design": {"dopant": "P", "codopant": "Be", "share": 50, "cations": 4}, "added_cations_1e14_per_cm2": {"Be": 1.81, "P": 1.81}, "method": "Learned potentials made this structure. NEP89 quenched the two films, and PET-MAD relaxed them, and then, with every mass set to 25 u, melted the middle of the stack at 5000 K, held it at 3200 K for 4.5 ps, cooled it to 1400 K in 9 ps and then to 100 K, and relaxed it. r²SCAN at 500 eV (PAW, Γ point, dipole correction) then relaxed it for up to 12 steps, towards 0.12 eV/Å. Atoms tagged 0 stayed where the potentials put them, and those tagged 2 moved as one body. The undoped stacks' and crystalline oxides' values were calculated beforehand in the DFT code, with the same PAW files. A threshold shift is the vacuum step of a blank, which is the same stack with a layer of HfO₂, less this stack's. In trials with P alone, at eight cations a cell, no chain of bonds joined the silica to the hafnia in 3 of 16 cells. The shift of such a cell is that of two separate faces with the oxide between them, and not of a bonded gate stack. The blank's layer has as many cations as this one. What HSE06 adds to the blank is taken from a blank with eight. No cell was tested for whether bonds still join the silica to the hafnia.", "check_against_measurements": "At this dose the method failed its check. With La, Al and Y, mean shifts from the blank were 0.165 V off, where predicting no shift gives 0.166, though the three came out in the measured order. From the stack with no layer, which wasn't the check's zero, they were 0.05 V off. The measured values were interpolated or scaled from other doses, and the other elements and quantities are unchecked at this one. No measured shift was compared for Be. No measured shift was compared for P.", "limits": "There is no silicon channel, gate metal or fixed charge, and the layer was put at the interface by hand. The potentials have no explicit long-range electrostatics. PET-MAD's energies favour large dipoles more than r²SCAN's do, so it probably exaggerates differences between layers. The slab's free faces can set its gap. The melt's height is fixed by an assumed volume for each oxide, which the added thickness mostly repeats.", "note": "This is one small glass. Its step scatters from glass to glass by 0.6 to 1.2 V, depending on the layer, so only the mean of many is a prediction. A state's shares are as the DFT code divides it among the atoms, and another division would give other shares.", "zero_of_the_shifts": "The blank only adds HfO₂ to HfO₂, which should shift nothing, yet its vacuum step lies 0.21 ± 0.05 V from that of the stack with no layer, for an unknown cause. So the zero of these shifts is unsure by about that much, and those from the blank were mostly more negative than the measured ones. This layer's mean shift is negative from the blank and positive from the stack with no layer, so the calculation doesn't show which way it moves a threshold.", "threshold_shift_of_all_cells_V": {"mean": -0.17, "standard_error": 0.089, "cells": 127, "mean_from_the_stack_with_no_layer": 0.041}, "r2SCAN": {"vacuum_step_hafnia_less_silica_eV": -2.061, "slab_gap_eV": 4.184, "highest_filled_state_shares": {"O": 0.94, "Si": 0.03, "Hf": 0.01, "P": 0.0, "Be": 0.02}, "lowest_empty_state_shares": {"O": 0.39, "Si": 0.0, "Hf": 0.61, "P": 0.0, "Be": 0.0}, "threshold_shift_V": 0.219, "largest_force_left_eV_per_angstrom": 0.115, "dopants": {"Be": {"effective_coordination_number": 3.1, "oxygen_bond_angstrom": 1.577, "share_of_its_oxygens_on_Si": 0.33, "share_of_its_oxygens_on_Hf": 0.67}, "P": {"effective_coordination_number": 3.96, "oxygen_bond_angstrom": 1.533, "share_of_its_oxygens_on_Si": 0.25, "share_of_its_oxygens_on_Hf": 0.62}}, "Si_O_Si_bridges": 45, "oxygens_on_one_Si": 6, "O_O_bonds": 0}, "structure_from_the_learned_potentials": {"cell_angstrom": [10.5, 10.5, 28.0], "elements": "O Si O Si O O O Si Si Si Si O O O O O O O Si O O O O O O O O Si Si O O O Si Si Si Si O O O O O Si O Si Si O O Si O O O Si Si Si O O Si O O O O O O O O O O Si Si O O Si O O O Hf Hf O O O O Hf Hf O O Hf O O O Hf Hf O Hf O O O O O O Hf Hf Hf O Hf Hf O O O O O O O O O Hf Hf Hf O O O O Hf Hf O O O Hf O O Hf O Hf Hf O Hf O O O O Hf O O O O O P O Be P O O O Be O O", "tags": "00011100100010000111001100100010110000110000111000011111110011111011111012211122112222122111112111222211121111111112222122222211112121212212222211111111111", "positions_angstrom": [[5.39, 8.342, 5.917], [2.246, 3.444, 6.001], [2.34, 6.485, 7.985], [2.374, 8.78, 11.507], [9.21, 5.182, 10.847], [7.205, 8.341, 12.536], [1.194, 2.421, 5.284], [0.856, 8.887, 6.5], [7.793, 4.773, 10.172], [4.861, 2.137, 6.616], [2.404, 6.354, 6.356], [0.125, 1.775, 7.609], [9.383, 9.737, 10.622], [1.341, 10.381, 6.062], [5.27, 7.155, 8.233], [6.27, 3.005, 6.628], [5.158, 4.375, 8.476], [3.246, 3.86, 10.076], [1.758, 1.186, 11.305], [5.559, 6.425, 12.732], [3.773, 2.955, 5.709], [7.704, 4.504, 8.512], [9.387, 9.38, 13.331], [3.752, 4.549, 12.664], [3.962, 6.274, 5.988], [1.108, 8.76, 8.097], [2.605, 8.022, 10.111], [6.443, 4.4, 7.481], [5.823, 9.786, 6.531], [7.312, 9.922, 5.942], [7.288, 0.719, 10.156], [1.628, 7.661, 5.761], [4.777, 5.358, 13.616], [6.686, 1.944, 11.078], [0.986, 2.712, 8.589], [5.941, 8.342, 9.089], [6.418, 5.698, 6.488], [5.719, 9.681, 8.16], [2.742, 10.362, 11.38], [0.83, 8.637, 11.901], [4.353, 1.982, 8.167], [0.433, 1.247, 6.105], [5.031, 0.62, 6.058], [8.786, 10.09, 6.495], [10.184, 9.766, 12.005], [5.385, 8.16, 10.624], [3.114, 7.908, 12.695], [1.553, 7.498, 8.999], [9.752, 8.802, 6.232], [9.444, 0.815, 5.643], [1.853, 4.984, 5.666], [2.701, 3.94, 11.609], [0.209, 5.124, 10.312], [6.346, 7.27, 11.629], [0.392, 0.732, 12.057], [2.367, 2.438, 12.126], [7.922, 8.968, 13.89], [5.22, 2.35, 10.502], [0.121, 3.906, 9.236], [8.699, 10.322, 8.11], [7.524, 8.505, 9.416], [6.914, 6.069, 10.65], [2.256, 3.682, 15.413], [0.41, 6.596, 9.66], [1.519, 1.7, 9.773], [2.088, 3.343, 7.6], [1.338, 4.835, 11.454], [8.189, 9.998, 9.592], [4.486, 3.139, 9.309], [7.49, 3.344, 10.85], [6.619, 1.532, 12.589], [5.295, 6.881, 6.631], [7.8, 7.916, 15.11], [7.717, 0.571, 22.712], [7.389, 9.321, 20.899], [4.882, 5.707, 18.554], [7.241, 0.612, 16.539], [0.794, 7.651, 19.035], [10.158, 0.576, 22.661], [4.86, 9.327, 20.703], [3.096, 6.211, 17.767], [2.087, 4.462, 17.345], [1.026, 4.071, 21.188], [2.466, 4.07, 22.714], [4.907, 7.575, 22.661], [8.862, 5.821, 22.288], [6.148, 0.562, 19.088], [7.717, 4.071, 22.716], [2.139, 2.321, 20.9], [10.182, 2.325, 18.516], [7.358, 7.499, 17.006], [0.178, 2.295, 14.854], [7.035, 4.186, 16.059], [4.036, 0.896, 17.723], [2.467, 0.57, 22.714], [5.93, 5.917, 16.893], [8.132, 9.547, 17.526], [0.344, 0.498, 19.095], [7.389, 2.322, 20.901], [3.611, 5.82, 22.289], [3.612, 9.319, 22.288], [6.276, 4.072, 21.189], [0.342, 9.095, 16.901], [9.707, 5.614, 18.436], [9.866, 9.221, 18.554], [2.139, 9.321, 20.899], [2.403, 1.135, 15.239], [5.81, 7.636, 18.887], [8.88, 3.828, 18.523], [0.903, 4.09, 19.002], [3.282, 8.976, 17.443], [6.078, 4.17, 19.154], [6.496, 2.545, 17.168], [0.634, 5.853, 16.999], [5.135, 2.368, 18.61], [1.026, 0.571, 21.188], [8.863, 2.321, 22.289], [10.158, 4.076, 22.658], [10.112, 2.328, 20.704], [8.691, 7.355, 18.554], [7.717, 7.571, 22.713], [1.027, 7.571, 21.186], [8.862, 9.321, 22.288], [2.466, 7.569, 22.712], [10.111, 9.33, 20.702], [10.11, 5.83, 20.702], [4.856, 9.487, 18.56], [7.879, 2.553, 15.01], [5.521, 1.157, 15.166], [1.71, 7.74, 17.14], [2.139, 5.82, 20.899], [4.069, 0.08, 15.841], [6.276, 7.571, 21.188], [1.245, 2.415, 17.123], [6.276, 0.57, 21.187], [5.796, 9.532, 16.781], [7.389, 5.82, 20.902], [10.158, 7.576, 22.658], [9.137, 1.496, 16.935], [3.612, 2.32, 22.29], [4.861, 2.327, 20.705], [4.907, 4.075, 22.661], [4.908, 0.572, 22.66], [4.86, 5.83, 20.704], [1.956, 7.823, 15.027], [3.244, 7.778, 14.242], [4.167, 8.924, 14.633], [9.285, 2.114, 15.479], [1.52, 2.332, 15.56], [5.749, 4.502, 14.562], [3.844, 6.377, 14.554], [8.368, 5.613, 16.67], [6.755, 1.353, 14.056], [7.52, 10.427, 14.591], [3.802, 3.826, 18.156]]}, "structure_after_r2SCAN": {"cell_angstrom": [10.5, 10.5, 28.0], "elements": "O Si O Si O O O Si Si Si Si O O O O O O O Si O O O O O O O O Si Si O O O Si Si Si Si O O O O O Si O Si Si O O Si O O O Si Si Si O O Si O O O O O O O O O O Si Si O O Si O O O Hf Hf O O O O Hf Hf O O Hf O O O Hf Hf O Hf O O O O O O Hf Hf Hf O Hf Hf O O O O O O O O O Hf Hf Hf O O O O Hf Hf O O O Hf O O Hf O Hf Hf O Hf O O O O Hf O O O O O P O Be P O O O Be O O", "tags": "00011100100010000111001100100010110000110000111000011111110011111011111012211122112222122111112111222211121111111112222122222211112121212212222211111111111", "positions_angstrom": [[5.39, 8.342, 5.917], [2.246, 3.444, 6.001], [2.34, 6.485, 7.985], [2.273, 8.782, 11.467], [9.178, 5.198, 10.83], [7.18, 8.377, 12.43], [1.194, 2.421, 5.284], [0.856, 8.887, 6.5], [7.766, 4.772, 10.165], [4.861, 2.137, 6.616], [2.404, 6.354, 6.356], [0.125, 1.775, 7.609], [9.282, 9.855, 10.657], [1.341, 10.381, 6.062], [5.27, 7.155, 8.233], [6.27, 3.005, 6.628], [5.158, 4.375, 8.476], [3.163, 3.869, 10.008], [1.729, 1.191, 11.306], [5.526, 6.485, 12.766], [3.773, 2.955, 5.709], [7.704, 4.504, 8.512], [9.286, 9.472, 13.352], [3.728, 4.591, 12.542], [3.962, 6.274, 5.988], [1.108, 8.76, 8.097], [2.591, 8.072, 10.075], [6.443, 4.4, 7.481], [5.823, 9.786, 6.531], [7.312, 9.922, 5.942], [7.189, 0.764, 10.031], [1.628, 7.661, 5.761], [4.691, 5.381, 13.552], [6.625, 1.959, 10.996], [0.986, 2.712, 8.589], [5.941, 8.342, 9.089], [6.418, 5.698, 6.488], [5.719, 9.681, 8.16], [2.696, 10.354, 11.428], [0.722, 8.682, 11.854], [4.353, 1.982, 8.167], [0.433, 1.247, 6.105], [5.031, 0.62, 6.058], [8.786, 10.09, 6.495], [10.1, 9.834, 12.02], [5.341, 8.155, 10.602], [2.939, 7.734, 12.55], [1.553, 7.498, 8.999], [9.752, 8.802, 6.232], [9.444, 0.815, 5.643], [1.853, 4.984, 5.666], [2.652, 3.945, 11.551], [0.178, 5.129, 10.303], [6.298, 7.27, 11.603], [0.364, 0.77, 12.075], [2.363, 2.445, 12.101], [7.784, 9.038, 13.809], [5.153, 2.422, 10.502], [0.121, 3.906, 9.236], [8.699, 10.322, 8.11], [7.516, 8.514, 9.427], [6.862, 6.05, 10.654], [1.748, 3.665, 15.138], [0.411, 6.601, 9.668], [1.501, 1.682, 9.77], [2.088, 3.343, 7.6], [1.281, 4.822, 11.46], [8.133, 10.035, 9.571], [4.435, 3.163, 9.281], [7.473, 3.338, 10.828], [6.547, 1.478, 12.478], [5.295, 6.881, 6.631], [7.531, 7.992, 15.006], [7.112, 0.553, 22.446], [6.784, 9.303, 20.633], [4.356, 5.693, 18.293], [6.764, 0.578, 16.385], [0.274, 7.614, 18.758], [9.552, 0.558, 22.395], [4.255, 9.309, 20.436], [2.6, 6.192, 17.452], [1.573, 4.451, 17.061], [0.421, 4.053, 20.921], [1.861, 4.052, 22.448], [4.302, 7.557, 22.395], [8.257, 5.803, 22.021], [5.557, 0.535, 18.851], [7.112, 4.053, 22.45], [1.534, 2.303, 20.634], [9.698, 2.288, 18.229], [6.881, 7.538, 16.811], [-0.299, 2.216, 14.606], [6.776, 4.147, 16.079], [3.526, 0.888, 17.409], [1.862, 0.552, 22.448], [5.548, 5.871, 16.748], [7.595, 9.538, 17.431], [-0.128, 0.478, 18.839], [6.784, 2.304, 20.634], [3.006, 5.802, 22.022], [3.007, 9.301, 22.021], [5.671, 4.054, 20.923], [-0.199, 9.039, 16.596], [9.224, 5.637, 18.113], [9.384, 9.207, 18.287], [1.534, 9.303, 20.633], [1.957, 1.13, 14.953], [5.244, 7.622, 18.67], [8.361, 3.794, 17.896], [0.328, 4.085, 18.716], [2.735, 8.982, 17.184], [5.545, 4.141, 18.89], [6.03, 2.455, 17.023], [0.152, 5.849, 16.705], [4.577, 2.347, 18.351], [0.42, 0.553, 20.922], [8.258, 2.303, 22.023], [9.552, 4.058, 22.392], [9.506, 2.31, 20.437], [8.187, 7.354, 18.367], [7.112, 7.553, 22.447], [0.421, 7.553, 20.92], [8.257, 9.303, 22.022], [1.861, 7.551, 22.446], [9.505, 9.312, 20.436], [9.505, 5.812, 20.436], [4.306, 9.457, 18.294], [7.465, 2.519, 14.91], [5.151, 1.121, 14.919], [1.21, 7.728, 16.843], [1.534, 5.802, 20.633], [3.645, 0.115, 15.545], [5.671, 7.553, 20.922], [0.772, 2.381, 16.857], [5.67, 0.552, 20.921], [5.311, 9.494, 16.555], [6.784, 5.802, 20.635], [9.552, 7.558, 22.392], [8.725, 1.339, 16.726], [3.006, 2.302, 22.023], [4.256, 2.309, 20.439], [4.302, 4.057, 22.394], [4.302, 0.554, 22.394], [4.255, 5.812, 20.438], [1.626, 7.629, 14.783], [2.968, 7.666, 14.096], [3.758, 8.905, 14.472], [8.844, 1.955, 15.267], [1.047, 2.298, 15.288], [5.583, 4.471, 14.504], [3.684, 6.347, 14.475], [7.983, 5.755, 16.417], [6.498, 1.43, 13.946], [7.277, 10.462, 14.49], [3.26, 3.82, 17.915]]}, "run_times": ["melt and quench of 2 cells with the learned potential PET-MAD, 64 runs (155 atoms): 3,953 to 5,178 s each on 4 vCPUs (AMD EPYC).", "r²SCAN relaxation, 128 runs (155 atoms): 99 to 904 s each on 16 vCPUs (AMD EPYC, Intel Xeon).", "HSE06 single point, 3 runs (155 atoms): 358 to 512 s each on 16 vCPUs (AMD EPYC)."]}